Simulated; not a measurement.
{"formula": "CdFe2O4", "space_group": "Fd-3m", "property": "relaxed structure and ground state", "method": {"name": "r²SCAN+D4", "program": "dft", "in_general": "The crystal is relaxed with density functional theory in a plane-wave PAW code, using r²SCAN+D4, with spin. That is r²SCAN, a meta-GGA functional, with the D4 correction for dispersion forces. DFT starts from a learned potential's guess (PET-MAD or PET-OMat) where that lies near the starting structure, and from the starting structure too where the guess goes far. A few collinear magnetic orders are tried wherever a moment survives, and the relaxation keeps the starting symmetry unless such an order lowers it. All this is at 0 K, for perfectly ordered crystals, without zero-point energy, spin–orbit coupling or a Hubbard U. D4 adds an attraction between pairs of atoms, whose strength goes by their elements, their numbers of neighbours and their estimated charges, and a term for triples. For many elements the pairs' strength can change abruptly with the number of neighbours, which put steps of up to 40 meV per atom in the energies of their measured crystals as we scaled the cells. Such steps turned up with Be, Na, Mg, K, Ca, Cr, Mn, Fe, Co, Ni, Rb, Sr, Tc, Ru, Pd, In, Sn, Cs, Ba, Eu, Re, Os, Tl and Pb, though seldom with some of them. Smaller ones, of up to about 7 meV per atom, also turned up with some of the other elements, most often Mo and W."}, "notes": ["The dispersion term of r²SCAN+D4 can change abruptly with an atom's number of neighbours. As we scaled measured crystals' cells, this put steps of up to 39 meV per atom in the energies of some with Fe. We didn't check this crystal or its elements' references for such a step. One could make its cell and energy wrong."], "values": {"volume_Å3_per_atom": 11.71, "density_g_per_cm3": 5.84, "formation_energy_eV_per_atom": -1.567, "band_gap_eV": 1.46, "least_direct_gap_eV": 1.52, "magnetic_order": "antiferromagnetic", "net_spin_moment_μB_per_formula_unit": 0.0, "largest_atomic_spin_moment_μB": 3.9}, "structure": {"origin_choice": 2, "cell": {"a": 8.688}, "sites": [["Cd", "8a", 0.125, 0.125, 0.125], ["Fe", "16d", 0.5, 0.5, 0.5], ["O", "32e", 0.2674, 0.2674, 0.2674]], "relaxed_in": "r²SCAN+D4", "starting_structure": "a calculated one from the Materials Project", "before_relaxation": {"space_group": "Fd-3m", "origin_choice": 2, "cell": {"a": 8.736}, "sites": [["Cd", "8a", 0.125, 0.125, 0.125], ["Fe", "16d", 0.5, 0.5, 0.5], ["O", "32e", 0.2672, 0.2672, 0.2672]]}}, "notes_on_the_results": {"notes": ["Relaxed CdFe₂O₄: space group Fd-3m, 14 atoms in the primitive cell, 11.71 Å³ per atom, 5.84 g/cm³", "Neighbours: Cd has 4 O at 2.14 Å [CdO₄ tetrahedron]. Fe has 6 O at 2.03 Å [FeO₆ octahedron, angles 81 to 99°]. O has 3 Fe at 2.03 Å and 1 Cd at 2.14 Å. The shortest Fe–Fe distance is 3.07 Å, Cd–Fe 3.60 Å and Cd–Cd 3.76 Å.", "Formation energy: −1.567 eV per atom, from hcp Cd (space group P6_3/mmc), ferromagnetic bcc Fe (space group Im-3m) and O₂ molecules.", "Magnetism: antiferromagnetic, with no net moment. Spins are opposed in 2/3 of the Fe–Fe pairs at 3.07 Å. The spins form (210) layers 1.0 Å apart, two up and two down. The moments within atomic spheres, whose radii are about 0.4 of each atom's shortest bond and so grow with it, are Fe ±3.90, O ±0.09 μB.", "This is the lowest state found from six collinear starts. On the structure relaxed from parallel spins, rougher runs with fewer k-points give the states these energies in meV per Fe, by the share of Fe–Fe pairs that are opposed: this order (2/3 at 3.08 Å and 1/3 at 5.33 Å), −54; 2/3 at 3.08 Å and 2/3 at 5.33 Å, −44; 1/3 at 3.08 Å and 2/3 at 5.33 Å, −35; half at 3.08 Å and half at 5.33 Å, −33; parallel, 0. With each relaxed and with the full k-points, this state lies 58 meV per Fe below parallel spins. The list leaves out the state without moments, which lies at +1607.", "This order strains the crystal by up to 0.8% and shifts atoms by up to 0.01 Å, which is averaged out in the structure above.", "Band gap (r²SCAN+D4): 1.46 eV, indirect. The least direct gap is 1.52 eV. That is in the zone of the magnetic cell, which is twice as large as the crystal's primitive cell and folds its bands."]}, "run_times": {"this_calculation": ["r²SCAN+D4 single point, 9 runs: from 5 s (14 atoms, 4×4×4 k-mesh, light settings) to 19 s (28 atoms, 32 k-points, spin-polarised, light settings) on 4 vCPUs, summing to 99 s.", "r²SCAN+D4 single point (28 atoms, 108 k-points, spin-polarised): 18 s on 16 vCPUs (Intel Xeon).", "r²SCAN+D4 relaxation, 2 runs (spin-polarised, 5 steps): 12 s (14 atoms, 5×5×5 k-mesh) and 22 s (28 atoms, 36 k-points) on 16 vCPUs.", "r²SCAN+D4 relaxation, 2 runs (14 atoms): 7 s (6×6×6 k-mesh, 2 steps) and 9 s (5×5×5 k-mesh, 6 steps) on 4 vCPUs (Intel Xeon).", "r²SCAN+D4 single point with band energies, 3 runs (28 atoms, 108 k-points, spin-polarised): from 16 s (bands at 12 k-points) to 89 s (bands at 43 k-points) on 16 vCPUs, summing to 2.5 min.", "Together these used 62 vCPU-minutes."]}}